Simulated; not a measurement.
{"formula": "Sr2YPaP4", "space_group": "P2/m", "property": "Bader charges", "method": {"name": "r²SCAN+rVV10, with Bader's analysis of the density", "program": "our DFT code", "known_error": "In our tests on over 100 crystals, our DFT code's and VASP's mean charges of an element differed by 0.01 e in the median, and by about 0.3 e at most, in perchlorates, where our DFT code's match a calculation with all the electrons."}, "notes": ["Sites are numbered by element in the order of the structure's list, and are given only where an element's atoms differ by 0.05 e or more.", "A Bader charge is not an oxidation state: in a salt it's usually smaller, and in an alloy it also counts how the atoms share the space.", "Our own script averages the atoms' charges, and gives any maximum of the density on a bond between two like atoms of a non-metal or metalloid to those atoms.", "The values leave out spin–orbit coupling.", "The remaining notes are on the crystal's structure and ground state.", "Few compounds of Pa have been made, so a missing competing phase is likelier than usual."], "caution": "The crystal's structure or ground state is in some doubt; see the notes after the results.", "structure": {"cell": {"a": 7.118, "b": 4.158, "c": 7.325, "beta": 108.92}, "sites": [["Sr", "1a", 0, 0, 0], ["Sr", "1e", 0.5, 0.5, 0], ["Y", "1f", 0, 0.5, 0.5], ["Pa", "1g", 0.5, 0, 0.5], ["P", "2m", 0.2502, 0, 0.7182], ["P", "2n", 0.2687, 0.5, 0.284]], "relaxed_in": "r²SCAN+rVV10", "starting_structure": "a calculated one from the Alexandria database"}, "values": {"mean_charges_e": {"Sr": 1.43, "Y": 1.87, "Pa": 2.02, "P": -1.69}, "charges_of_unlike_sites_e": {"P1": -1.73, "P2": -1.65}, "mean_basin_volumes_Å3": {"Sr": 19.1, "Y": 15.4, "Pa": 20.5, "P": 32.7}}, "ground_state": {"method": "r²SCAN+rVV10", "program": "our DFT code", "energy_above_hull_meV_per_atom": 8, "magnetic_order": "none"}, "notes_on_the_results": {"notes": ["The remaining notes are on the crystal's structure and ground state.", "At its size, the gap in r²SCAN+rVV10 is typically 20 to 40% too narrow, by our tests, and can be under half the real one."]}, "run_times": {"this_property": ["Our DFT code, r²SCAN+rVV10 single point with Bader charges (8 atoms, 200 k-points): 67 s on 4 vCPUs (Intel Xeon)."]}}